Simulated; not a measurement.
{"formula": "BaLaZn2Ge2", "space_group": "P-3m1", "property": "surface energy and work function", "of": {"face": "(1 0 -1 1)", "termination": "half a plane of La, with Zn at 0.39 Å beneath it as cut"}, "method": {"name": "r²SCAN on a slab", "program": "dft", "known_error": "In our r²SCAN tests, work functions were 0.2 eV too low on average and up to 0.7 (37 faces of 16 crystals), and five elements' mean surface energies within 21% of measurement; compounds' are untested."}, "notes": ["The surface stress is rough: in our test on one face of a metal, it went from 0.8 to 1.9 N/m with the mesh and the thickness.", "The cut leaves half of one plane on each side, and a face that ends in a whole plane can have very different values.", "The cut breaks 9.2 Ba–Zn (3.60 Å), 6.9 La–Ge (3.30 Å), 6.9 La–Zn (3.25 Å), 4.6 Ba–Ba (4.33 Å), 4.6 Ba–Ge (3.55 Å) and 4.6 Zn–Ge (2.50 Å) bonds per nm², for the two new faces together.", "The slab is bare and stoichiometric. A learned potential (PET-OMat) chose its cut and starting positions, from which r²SCAN relaxed it. A reconstruction may have been missed, and no other thickness was tried."], "caution": "Some of these results are doubtful; see the notes after them.", "structure": {"cell": {"a": 4.331, "c": 9.343}, "sites": [["Ba", "1a", 0, 0, 0], ["La", "1b", 0, 0, 0.5], ["Zn", "2d", "1/3", "2/3", 0.2772], ["Ge", "2d", "1/3", "2/3", 0.7309]], "relaxed_in": "r²SCAN", "starting_structure": "a calculated one from the Alexandria database", "slab": {"atoms": 48, "thickness_A": 13.9, "surface_cell": {"a": 4.33, "b": 20.14, "gamma": 90.0}}}, "values": {"surface_energy_J_per_m2": 0.95, "work_function_eV": 2.84, "tensile_surface_stress_averaged_over_directions_N_per_m": 0.5, "outer_atoms_move_out_from_slab_middle_A": {"La": -0.23}}, "ground_state": {"method": "r²SCAN", "program": "dft", "energy_above_hull_meV_per_atom": 5, "magnetic_order": "none"}, "notes_on_the_results": {"notes": ["Those differ slightly, which adds to the error of any difference between the runs, and can by itself fail a check.", "Another cut of this face gives 0.95 J/m², as the mean of its two sides."]}, "run_times": {"this_property": ["The learned potential PET-OMat, first guess at the structure, which DFT may not use (6 atoms): 9 s on 4 vCPUs (AMD EPYC).", "The learned potential PET-OMat, screening and relaxations of candidate slabs, 3 runs (at most 112 atoms): from 40 s (1 face) to 3.5 min (13 faces) on 16 vCPUs (AMD EPYC), summing to 5.4 min.", "r²SCAN relaxation in a fixed cell, 6 runs (cell with vacuum): from 25 s (12 atoms, 81 k-points, 7 steps) to 2.6 min (24 atoms, 36 k-points, 6 steps) on 16 vCPUs, summing to 5.8 min.", "r²SCAN single point, 4 runs: from 18 s (6 atoms, 1,183 k-points) to 74 s (6 atoms, 1,482 k-points) on 4 vCPUs (Intel Xeon), summing to 3.5 min.", "r²SCAN single point, 7 runs: from 16 s (12 atoms, 728 k-points) to 1.9 min (24 atoms, 78 k-points, cell with vacuum) on 16 vCPUs, summing to 6.1 min.", "r²SCAN single point (24 atoms, 104 k-points, cell with vacuum): 55 s on 16 vCPUs (AMD EPYC).", "Together these used 5.1 vCPU-hours.", "These runs were for 6 cuts of its faces together."]}}